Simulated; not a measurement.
{"property": "migration barrier of a dopant or an impurity", "host": "Al2O3", "host_structure": "θ-phase", "guest": "Zr", "defect": "interstitial Zr", "charge": 4, "unpaired_electrons": 0, "choice_of_charge": "A rough first look in r²SCAN tried the charges +4, +3 and +2. This one was taken as the lowest of those over part of the gap. It needn't be the stable one at a given Fermi level.", "definition": "The highest point of the lowest path that was found on which the guest can travel without end in at least one direction, counted from the defect's lowest form (a form is a relaxed local minimum), at a fixed charge and spin. As for diffusion in equilibrium, the path needn't pass through that form, though a guest that starts there has to get out of it first. The guest may take a host atom's site while that atom stays beside it (within 3.3 Å for the lowest form, unless the path has a lower one, and about 4.7 Å on the way, or 0.3 Å more in the larger cell). It leaves out the energy to form the defect, and any trapping at others.", "method": "Plane-wave PAW DFT in our DFT code, on the host's r²SCAN lattice, with the supercell fixed and all atoms free. Forms were relaxed from many starts and joined by climbing-image elastic bands, in r²SCAN at 420 eV, in 100 sites with one mean-value k-point. The search then went on from its low forms and hops in 240 sites with the Γ point. In all it took 221 relaxations and 200 bands in r²SCAN. r²SCAN's barrier is from single points on the deciding structures, at 520 eV with one mean-value k-point. HSE06's adds to each of those the change from r²SCAN to HSE06 in the 100-site cell, where both relaxed the forms and the bands. HSE06 had no search of its own. The barrier has no spin polarisation. Single points at 420 eV, with the searches' k-points, then tested the lowest form and the highest saddle against r²SCAN's triplet and, if that lay under 2.5 eV above, against a start with opposite spins. Warnings about magnetism can come from those. A charged cell has a uniform background, and no correction, which would nearly cancel in a barrier. There is no zero-point, thermal, spin–orbit or added dispersion term.", "known_errors": "Against measured barriers of interstitials, r²SCAN missed 13 in covalent semiconductors, mostly silicon, by 0.11 eV on average (at worst 0.75 too low); 5 of H, Li and He in TiO₂, SnO₂ and In₂O₃ by 0.42 eV on average (at worst 1.15 too low); and 10 loosely measured ones, most in nitrides, by 0.43 eV on average (at worst 1.15 too low). HSE06 did about as well. None was of a halogen or in HfO₂, ZrO₂ or Al₂O₃, and a measured barrier can include trapping or be along a harder direction. The search can miss a lower form or path. A second one, with other random starts and twice the effort, moved 3 of 97 barriers by over 0.1 eV. VASP, on the same structures, came within 0.02 eV of 18 r²SCAN barriers of closed-shell defects in hosts with a gap, on average, and 0.11 at worst.", "doubts": ["Some of these results are doubtful; see the notes after them."], "migration_barrier_eV": {"r2SCAN": 1.82, "HSE06": 1.96}, "r2SCAN_barrier_is_for_travel": "along [0 1 0]", "directions": {"about": "These are r²SCAN's as relaxed, and those by extent count from form A. Directions and planes are in the conventional cell, and stand for their equivalents, which together may span more dimensions than one path does. All but the lowest had a lighter search, and so are upper bounds.", "r2SCAN_barriers_by_extent_of_travel_eV": {"along [0 1 0]": 1.82, "within the (1 0 0) plane": 2.85, "in all three dimensions": 3.04}}, "path": {"about": "Structures and energies here are r²SCAN's as relaxed, before the final single points, and energies count from form A. A letter stands for all of a form's copies by symmetry, and a hop may be taken either way. Up to five of the lowest forms are listed, with those on the path. Other atoms than those named may lie well off their sites.", "forms": {"A": {"r2SCAN_energy_eV": 0.0, "is": "Zr between the sites, with a displaced Al atom 2.9 Å from it. Nearest to the guest are 6 O at 1.99 to 2.26 Å."}, "B": {"r2SCAN_energy_eV": 0.69, "is": "Zr 0.3 Å from a site of Al, with a displaced Al atom 3.0 Å from it. Nearest to the guest are 6 O at 1.96 to 2.28 Å."}, "C": {"r2SCAN_energy_eV": 0.7, "is": "Zr 0.3 Å from a site of Al, with a displaced Al atom 3.0 Å from it. Nearest to the guest are 6 O at 1.96 to 2.26 Å."}, "D": {"r2SCAN_energy_eV": 0.81, "is": "Zr 0.5 Å from a site of Al, with a displaced Al atom 3.0 Å from it. Nearest to the guest are 6 O at 2.01 to 2.21 Å."}, "E": {"r2SCAN_energy_eV": 0.82, "is": "Zr 0.5 Å from a site of Al, with a displaced Al atom 3.2 Å from it. Nearest to the guest are 4 O at 1.93 to 2.07 Å."}, "F": {"r2SCAN_energy_eV": 0.98, "is": "Zr between the sites, with a displaced Al atom 2.9 Å from it. Nearest to the guest are 5 O at 1.91 to 2.28 Å."}, "G": {"r2SCAN_energy_eV": 1.17, "is": "Zr between the sites, with a displaced Al atom 2.8 Å from it. Nearest to the guest are 5 O at 1.84 to 2.25 Å."}, "H": {"r2SCAN_energy_eV": 1.36, "is": "Zr between the sites. Nearest to the guest are 4 O at 1.92 to 2.08 Å and 2 O at 2.34 to 2.35 Å."}}, "hops": [{"hop": 1, "between": ["F", "H"], "largest_moves": "Al by 1.1 Å", "r2SCAN_energies_along_it_eV": [0.98, 1.0, 1.22, 1.38, 1.36]}, {"hop": 2, "between": ["G", "F"], "largest_moves": "Al by 1.3 Å, Al by 1.0 Å and Zr by 0.7 Å", "r2SCAN_energies_along_it_eV": [1.17, 1.82, 1.3, 1.2, 1.04, 0.98], "is_the_highest": true}, {"hop": 3, "between": ["G", "G"], "largest_moves": "Zr by 1.2 Å", "r2SCAN_energies_along_it_eV": [1.17, 1.36, 1.63, 1.36, 1.17]}], "a_sequence_of_hops_that_repeats": [1, 1, 2, 3, 2], "at_the_highest_saddle": "Nearest to the guest are 1 O at 1.86 Å and 4 O at 2.07 to 2.11 Å.", "r2SCAN_top_of_the_lowest_path_found_that_passes_through_A_as_relaxed_eV": 1.98}, "r2SCAN_as_relaxed_by_sites_in_the_supercell_eV": {"100": 1.31, "240": 1.82, "100, for the larger cell's form and saddle": 1.82}, "structures": {"about": "The cells are the host's r²SCAN ones. The atoms are those within 4.5 Å of the guest, in Å from it, as r²SCAN relaxed them. The saddle needn't lie beside the lowest form.", "space_group": "C2/m (12)", "conventional_cell_ang": [[11.807, 0.0, 0.0], [0.0, 2.909, 0.0], [-1.365, 0.0, 5.451]], "supercell_ang": [[2.729, 8.728, -10.903], [2.729, -8.728, -10.903], [-13.171, 0.0, 5.451]], "lowest_form": ["Zr 0.00 0.00 0.00", "O -1.99 -0.10 -0.12", "O 0.63 1.36 -1.33", "O 0.63 -1.42 -1.31", "O 2.04 -0.05 0.54", "O -0.44 1.30 1.68", "O -0.46 -1.42 1.70", "Al -2.17 -1.56 1.08", "Al 0.78 -0.05 -2.78", "Al -2.21 1.54 1.15", "Al 2.47 1.49 -0.74", "Al 2.45 -1.57 -0.72", "O -1.13 -0.06 -2.83", "Al -0.73 -0.04 3.02", "O 2.59 -0.04 -2.01", "O -1.88 2.73 -0.19", "Al 2.50 -0.05 2.29", "O -1.86 -2.85 -0.20", "O -2.54 -0.03 2.30", "O 2.07 2.84 0.48", "O 2.07 -2.94 0.49", "O 1.15 -0.06 3.47", "Al -3.69 -0.03 -0.79", "Al 0.68 2.87 -2.64", "Al 0.68 -2.96 -2.63", "Al -2.07 1.38 -3.15", "Al -2.07 -1.50 -3.20", "Al -0.65 2.90 2.89", "O -3.95 1.28 0.59", "Al -0.64 -2.96 2.90", "O 1.01 1.43 -3.82", "O -3.45 1.39 -1.99", "O 1.01 -1.52 -3.81", "Al -0.81 4.16 -0.02", "O -1.17 2.86 -2.91", "O -3.44 -1.49 -2.00", "O -1.17 -2.96 -2.89", "O -3.98 -1.53 0.61", "Al -0.80 -4.26 -0.04", "O 2.54 2.88 -2.03", "Al 2.44 2.86 2.19", "O 2.54 -2.96 -2.02", "O -2.42 2.79 2.42", "Al 2.47 -2.95 2.19", "O 3.40 1.42 2.51", "O 4.22 1.42 -0.30", "O 0.50 4.25 -1.27", "O 3.41 -1.51 2.49", "O 4.23 -1.50 -0.32"], "highest_saddle": ["Zr 0.00 0.00 0.00", "O -0.44 -1.03 1.48", "O -0.43 1.73 1.05", "O 2.02 0.44 0.07", "O -1.79 0.50 -0.96", "O 0.42 -0.91 -1.85", "O 0.51 1.85 -1.71", "Al -1.12 2.14 -1.17", "Al -0.83 0.46 2.61", "Al -1.47 -1.04 -2.26", "Al 2.51 -1.04 -1.21", "O -1.75 -2.26 -0.88", "O 1.97 -2.34 0.01", "Al 2.50 0.49 1.86", "O 1.11 0.48 2.99", "Al 2.39 1.98 -1.14", "O -2.58 0.47 2.02", "Al 0.72 0.46 -3.24", "O 2.51 0.46 -2.45", "O -1.16 0.41 -3.38", "Al -0.76 -2.52 2.46", "Al 2.39 -2.43 1.75", "Al -0.81 -3.73 -0.50", "Al -3.69 0.52 -1.06", "O 2.03 3.37 0.02", "O 1.11 -2.44 3.01", "Al -3.52 -0.99 1.74", "O 3.37 -0.99 2.03", "O -3.94 -0.95 0.02", "O -0.42 -3.85 1.21", "O -0.90 -0.98 3.83", "O -2.58 -2.44 2.04", "O -1.88 3.57 -0.73", "Al 0.72 -2.48 -3.20", "Al -0.71 3.38 2.30", "O 0.51 -3.83 -1.75", "O -3.36 -0.97 -2.46", "O -0.90 1.95 3.70", "O 2.50 -2.41 -2.49", "O -1.14 -2.39 -3.40", "Al -3.50 1.94 1.74", "O -3.91 1.96 0.02", "O 4.23 -0.97 -0.77", "O 3.39 1.97 2.02", "Al -3.60 -2.44 -1.04"]}, "notes_on_the_results": {"doubts": ["r²SCAN's barrier changed by +0.51 eV from the smaller supercell to the larger, so it may not be converged in the cell's size.", "In r²SCAN a form with the displaced host atom further from the guest, or the host further rearranged, lies up to 0.3 eV below the lowest compact form. It isn't the zero here, so the barrier may be too low by that much, or the defect may break up before it travels."]}, "warnings_in_any_run_including_those_set_aside": {"cutoff_below_recommended": "The cutoff of 420 eV is below the recommended 500 eV.", "changed_orbitals": "An atom's p, d or f electrons moved to other orbitals or atoms between two SCF runs.", "lost_moment": "An atom or the cell lost its initial magnetic moment.", "changed_spin": "The magnetic moment of an atom or the cell changed by 0.1 Bohr magnetons between two SCF runs.", "barrier_in_doubt": "The path is highest at an end point, so it has no barrier, to the accuracy of force_tolerance.", "neb_end_point": "The first end point is at least 0.369 eV higher than another geometry on the same side of the energy maximum, so the barrier from this end point is underestimated."}, "run_times": ["a first look at one charge, with several r²SCAN relaxations side by side, in our DFT code (101 atoms): 275 s on 16 vCPUs (AMD EPYC).", "a stretch of the search, which is many r²SCAN relaxations and elastic bands, in our DFT code, 5 runs (101 to 241 atoms): 29 to 6,181 s each on 16 vCPUs (AMD EPYC).", "r²SCAN single point, in our DFT code, 2 runs (101 atoms): 15 to 24 s each on 16 vCPUs (AMD EPYC).", "r²SCAN single point, at the higher cutoff and on the finer mesh, in our DFT code, 6 runs (241 atoms): 36 to 47 s each on 16 vCPUs (AMD EPYC).", "relaxations in r²SCAN and then in HSE06, in our DFT code (101 atoms): 44 s on 16 vCPUs (AMD EPYC).", "elastic bands in r²SCAN and then in HSE06, with their ends' relaxations, in our DFT code, 5 runs (101 atoms): 183 to 238 s each on 16 vCPUs (AMD EPYC).", "HSE06 single point, in our DFT code (101 atoms): 37 s on 16 vCPUs (AMD EPYC).", "r²SCAN single points that test a closed shell against spin-polarised states, in our DFT code, 3 runs (101 to 241 atoms): 48 to 131 s each on 16 vCPUs (AMD EPYC)."]}